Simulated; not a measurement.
{"formula": "CoNi6Sb", "space_group": "P4/mmm", "property": "magnetic moments under pressure", "method": {"name": "r²SCAN, from cells of slightly less and more volume with the shape and atoms relaxed, at 0 K", "program": "dft", "known_error": "In our tests of r²SCAN on three strongly magnetic metals, the net moment's fall with pressure was within 12% of the measured one in two of them, but three times too small in YFe₂, and in 29 crystals whose d ln m/d ln V was 1 or more, another meta-GGA found no magnetic order in half, and typically differed by a factor of two in the rest."}, "notes": ["The values leave out spin–orbit coupling.", "The remaining notes are on the crystal's structure and ground state.", "r²SCAN puts the magnetic metals Cr, Fe and Co too low in energy beside many of their compounds, so one that has been made can seem unstable, most of all where that element is among its competing phases.", "r²SCAN can give a metal moments that are too large, or that the real one lacks, and can choose the wrong order."], "structure": {"cell": {"a": 3.601, "c": 7.176}, "sites": [["Co", "1a", 0, 0, 0], ["Ni", "1c", 0.5, 0.5, 0], ["Ni", "1d", 0.5, 0.5, 0.5], ["Ni", "4i", 0, 0.5, 0.2347], ["Sb", "1b", 0, 0, 0.5]], "relaxed_in": "r²SCAN", "starting_structure": "a calculated one from the Alexandria database"}, "values": {"log_moment_slope_with_log_volume": 0.79, "hydrostatic_bulk_modulus_GPa": 195}, "ground_state": {"method": "r²SCAN", "program": "dft", "energy_above_hull_meV_per_atom": 54, "magnetic_order": "antiferromagnetic"}, "notes_on_the_results": {"notes": ["With 2% less and more volume (steps of 0.02 in ln V), and the shape and atoms relaxed, in the same magnetic order, the pressure changes by +4.11 and −3.71 GPa, which is a bulk modulus of 195 GPa. Each 1% of volume changes a by 0.31% and c by 0.37%.", "The integral of the spin density's size, which is 0.72 μB per atom, changes by −1.58% when squeezed and by +1.59% when stretched, so d ln m/d ln V is 0.79."]}, "run_times": {"this_property": ["r²SCAN relaxation in a fixed cell, 7 runs (16 atoms, 484 k-points, spin-polarised): from 20 s (1 step) to 76 s (3 steps) on 16 vCPUs, summing to 4.7 min."]}}